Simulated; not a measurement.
{"formula": "BaZnPF", "space_group": "P4/nmm", "property": "point defect", "of": {"defect": "F on P's site"}, "method": {"name": "HSE06 supercell at one k-point, with the atoms held where r²SCAN left them after a search in PBEsol, and corrected for its size", "program": "VASP 6.6.1, with our DFT code for the band gap and the permittivities, and pydefect 0.10.1 for the correction"}, "notes": ["Charges from +2 to 0 were calculated, in a supercell of 64 atoms whose images lie 11.7 Å apart. There, at one mean-value k-point, away from Γ, VASP relaxed 13 defect structures with PBEsol, and then, with r²SCAN, the best at each charge that the defect held. A relaxation stops, often at its first step in the second functional, once it is predicted to gain under 4 meV more in the first or 8 meV in the second, and that gain is counted. One that runs out of steps may have up to 50 meV left. The size correction (after Kumagai and Oba) uses a static permittivity of 12.8 to 17.4 by axis.", "Only the nearest neighbours are listed, so longer bonds may be left out."], "caution": "Some of these results are doubtful; see the notes after them.", "values": {"host_band_gap_eV": 1.23, "stable_charges": [2, 0], "further_charges_may_be_stable": true, "transition_levels": [{"charges": "+2/0", "above_valence_band_eV": 0.64, "below_conduction_band_eV": 0.58}]}, "structure": {"origin_choice": 2, "cell": {"a": 4.141, "c": 9.497}, "sites": [["Ba", "2c", 0.25, 0.25, 0.3312], ["Zn", "2a", 0.75, 0.25, 0], ["P", "2c", 0.25, 0.25, 0.8531], ["F", "2b", 0.75, 0.25, 0.5]], "relaxed_in": "r²SCAN", "starting_structure": "a measured one from the Crystallography Open Database"}, "ground_state": {"method": "r²SCAN", "program": "our DFT code", "energy_above_hull_meV_per_atom": 0, "magnetic_order": "none"}, "notes_on_the_results": {"notes": ["VASP then ran HSE06 on three of the defect's structures and on the perfect cell, with the atoms held. Those are the states that were stable in r²SCAN or might become so, and the hybrid hasn't tested any other charge. The valence-band top is the perfect cell's highest level, moved by r²SCAN's step from its k-point to the true top, and the gap of 1.2 eV is HSE06's by our DFT code.", "As the Fermi level rises through the gap, the defect's charge goes from +2 to 0. (+2/0) lies 0.64 eV above the valence-band top and 0.58 eV below the conduction-band bottom. It takes more than one electron at once, but there the charge +1 lies 0.09 eV higher, so near that a negative U isn't shown. No negative state was found to be stable in the gap.", "Counting from the valence-band top, the study from r²SCAN's energies, in the same gap, has (+2/0) at 0.67 eV.", "At a charge of +2, it has 4 Ba at 2.91 Å, 4 F at 3.13 Å and 4 Zn at 3.53 Å, where P had 4 Zn at 2.50 Å and 4 Ba at 3.41 Å, and lies 1.0 Å off the site. At a charge of 0, it has 4 Ba at 2.79 to 2.83 Å and 4 F at 2.84 to 2.87 Å, where P had 4 Zn at 2.50 Å and 4 Ba at 3.41 Å (of which 4 Zn are now 3.62 Å away), and lies 1.6 Å off the site.", "No run was made at a negative charge, since the search stops where PBEsol shows no level of the defect's own for more electrons, so such a state isn't ruled out. Not every starting structure settled in the search for a distortion that traps an electron at a charge of +2, so a lower state at a charge of +1 may have been missed.", "The remaining notes are on the crystal's structure and ground state.", "At its size, the gap in r²SCAN is typically 20 to 40% too narrow, by our tests, and can be under half the real one."], "on_the_method": {"known_error": "This sort of defect wasn't checked systematically, but donors' levels deeper than 0.1 eV were 0.3 eV from measured ones on average, and anion vacancies' 0.5 eV."}}, "run_times": {"this_property": ["Our DFT code, r²SCAN single point (8 atoms, 64 k-points): 8 s on 4 vCPUs (AMD EPYC).", "Our DFT code, HSE06 single point (8 atoms, 147 k-points): 25 s on 16 vCPUs (Intel Xeon).", "Our DFT code, r²SCAN single point with band energies (8 atoms, 147 k-points, bands at 4 k-points): 6 s on 4 vCPUs (Intel Xeon).", "Our DFT code, r²SCAN DFPT Γ-point phonons, permittivity and Born charges with their ground state (8 atoms, 256 k-points, further k-points of its own for the field's response): 48 s on 16 vCPUs (AMD EPYC).", "pydefect, finite-size charge corrections, 11 runs: 2 to 3 s each on 4 vCPUs, summing to 24 s.", "Its runs, timed or not, include those on the perfect crystal, and the semilocal search for the defect's structures."]}}